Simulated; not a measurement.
{"formula": "CaNiIO6", "space_group": "P312", "property": "relaxed structure and formation energy", "method": {"name": "r²SCAN", "program": "dft", "known_error": "On oxides and halides in our tests, it missed measured formation enthalpies by 0.07 eV per atom and volumes by 1% on average. Its competing phases and elements may have used any of our builds. Put on one zero, their energies agreed within 0.13 meV per atom in nine of ten, but about one magnetic run in fifty ended in another state."}, "notes": ["A learned potential took the relaxation's first steps, and DFT finished it. No distortion of lower symmetry was looked for, except any that an order of spins or orbitals brings, so the crystal may be unstable against one.", "The values with spin–orbit coupling rest on a further run, with no atom moved and the spins started along c. All the others leave it out.", "The hull is built from a list of measured and predicted phases of these elements, in the same method. Most of those were relaxed by a learned potential and then loosely by DFT, which in a few left the potential's cell as it was.", "In our tests the cohesive energies of 22 transition metals missed by 0.4 eV per atom on average, and a compound carries its elements' errors in proportion.", "r²SCAN can choose the wrong magnetic order, or give one to a crystal that really has none."], "caution": "Some of these results are doubtful; see the notes after them.", "values": {"formation_energy_eV_per_atom": -1.309, "energy_above_hull_meV_per_atom": 0, "cohesive_energy_eV_per_atom": 4.09, "band_gap_eV": 0.5, "density_g_per_cm3": 4.8, "volume_Å3_per_atom": 12.36, "magnetic_order": "ferromagnetic", "kind_of_order_is_decided_in_this_method": false, "net_moment_μB_per_formula_unit": 1.0, "formation_energy_with_spin_orbit_eV_per_atom": -1.299, "band_gap_with_spin_orbit_eV": 0.5, "dimensions_of_bonding": 3, "is_polar": false, "nearest_neighbours_Å": {"I–O": 1.88, "Ni–O": 1.95, "Ca–O": 2.38}, "neighbours": {"Ca": "6 O at 2.38 Å [CaO₆ octahedron, angles 86 to 96°]", "Ni": "6 O at 1.95 Å [NiO₆ octahedron, angles 80 to 95°]", "I": "6 O at 1.88 Å [IO₆ octahedron, angles 83 to 95°]", "O": "1 I at 1.88 Å, 1 Ni at 1.95 Å (I–O–Ni 99°) and 1 Ca at 2.38 Å"}, "shortest_distances_of_other_pairs_Å": {"Ca–Ni": 3.86}, "lowest_mixture_of_other_formulas": [{"formula": "Ca(IO3)2", "space_group": "P2_1/c", "share_of_atoms": 0.375, "formation_energy_eV_per_atom": -1.118, "structure_is_from": "the Materials Project"}, {"formula": "Ni2O3", "space_group": "R-3c", "share_of_atoms": 0.278, "formation_energy_eV_per_atom": -1.069, "structure_is_by_analogy": true}, {"formula": "Ca5I2O12", "space_group": "P2_1/c", "share_of_atoms": 0.264, "formation_energy_eV_per_atom": -2.1, "structure_is_by_analogy": true}, {"formula": "O2", "space_group": "C2/m", "share_of_atoms": 0.083, "formation_energy_eV_per_atom": -0.028, "structure_is_from": "the Materials Project"}], "energy_above_that_mixture_meV_per_atom": -36}, "structure": {"cell": {"a": 5.035, "c": 5.065}, "sites": [["Ca", "1a", 0, 0, 0], ["Ni", "1d", "1/3", "2/3", 0.5], ["I", "1f", "2/3", "1/3", 0.5], ["O", "6l", 0.3748, 0.0091, 0.7095]], "relaxed_in": "r²SCAN", "before_relaxation": {"source": "a guess, made by putting other elements into a structure that a learned potential had relaxed, and scaling its cell", "space_group": "P312", "cell": {"a": 5.073, "c": 5.205}, "sites": [["Ca", "1a", 0, 0, 0], ["Ni", "1d", "1/3", "2/3", 0.5], ["I", "1f", "2/3", "1/3", 0.5], ["O", "6l", 0.3711, 0.0014, 0.7071]]}}, "notes_on_the_results": {"notes": ["Through its 6 O, Ca shares corners with 6 Ni and 6 I. Through its 6 O, Ni shares edges with 3 I, and corners with 6 Ca. Through its 6 O, I shares edges with 3 Ni, and corners with 6 Ca.", "The formation energy is relative to fcc Ca, ferromagnetic fcc Ni, solid I₂ and O₂ molecules.", "Another structure of this formula, one built by analogy with a form of SrNiIO₆, in space group C2, lies 2 meV per atom below the crystal, which counts as a tie, and has nearly the same volume.", "The magnetic order is undecided, since the lowest states are too close to rank with confidence.", "The gap depends on the order: in r²SCAN and on the same k-points, another state, with opposed spins and no net moment, has a gap that is 0.26 eV wider.", "A distortion to a lower symmetry strains the crystal by up to 1.5% and shifts atoms by up to 0.10 Å, which is averaged out in the structure that is given. Before that averaging, Ni has 6 O at 1.86 to 2.05 Å.", "Whether the band gap is direct is left open, since the calculated cell, of 18 atoms, is nearly 2 copies of a smaller one, whose bands it folds together.", "Without a U, the gap in r²SCAN of a compound with moments on an open d shell can be several times too narrow."]}, "run_times": {"relaxation_and_ground_state": ["The learned potential PET-OMat, first guess at the structure, which DFT may not use (9 atoms): 7 s on 4 vCPUs (Intel Xeon).", "r²SCAN single point, 9 runs: from 7 s (9 atoms, 6×6×6 k-mesh, light settings) to 34 s (9 atoms, 5×5×5 k-mesh, spin-polarised, light settings) on 4 vCPUs (Intel Xeon), summing to 2.7 min.", "r²SCAN single point, 10 runs (spin-polarised): from 11 s (18 atoms, 96 k-points, light settings) to 48 s (36 atoms, 100 k-points) on 16 vCPUs, summing to 4.9 min.", "r²SCAN relaxation, 4 runs (spin-polarised): from 19 s (9 atoms, 8×8×8 k-mesh, 6 steps) to 5.3 min (36 atoms, 98 k-points, 15 steps) on 16 vCPUs (Intel Xeon), summing to 8.1 min.", "r²SCAN single point with band energies, 3 runs (18 atoms, spin-polarised): from 32 s (72 k-points, bands at 18 k-points) to 87 s (180 k-points, bands at 163 k-points) on 16 vCPUs (Intel Xeon), summing to 2.6 min.", "r²SCAN+SOC single point with band energies (18 atoms, 72 k-points, bands at 18 k-points): 86 s on 16 vCPUs (Intel Xeon).", "Together these used 4.8 vCPU-hours."]}}